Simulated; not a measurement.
{"formula": "OsSe2Br12", "space_group": "C2/m", "property": "magnetic ordering temperature, exchange couplings and magnons", "method": {"name": "r²SCAN+rVV10 fit to collinear orders' energies, with a classical Monte Carlo", "program": "The DFT code and UppASD 6.0.2", "known_error": "On insulators in our tests, it came within a quarter of the measured ordering temperature for 8 of 17, and was mostly too high."}, "notes": ["The couplings are from the energies of collinear orders, with the relaxed crystal held. 10 runs were made, in cells of up to 30 atoms. The k-meshes have 24 to 30 points.", "The Curie–Weiss temperature is much rougher than an ordering temperature, and can have the wrong sign where couplings compete.", "A coupling's neighbours are the number of such pairs that an atom of its first site has, on average.", "With the same couplings, quantum spins S would have mean-field and Curie–Weiss temperatures (S + 1)/S times as large as these classical ones.", "The values leave out spin–orbit coupling.", "The remaining notes are on the crystal's structure and ground state.", "Without a U, the gap in r²SCAN+rVV10 of a compound with moments on an open d shell can be several times too narrow.", "The magnetic orders were compared without spin–orbit coupling, which is strong on Os, and can change which is lowest.", "r²SCAN+rVV10 can choose the wrong magnetic order, or give one to a crystal that really has none."], "caution": "Some of these results are doubtful; see the notes after them.", "structure": {"cell": {"a": 14.012, "b": 11.118, "c": 6.427, "beta": 114.08}, "sites": [["Os", "2a", 0, 0, 0], ["Se", "4i", 0.2837, 0, 0.2804], ["Br", "4i", 0.1213, 0, 0.8074], ["Br", "4i", 0.3597, 0, 0.6851], ["Br", "8j", 0.1095, 0.1572, 0.2643], ["Br", "8j", 0.1246, 0.3373, 0.7915]], "relaxed_in": "r²SCAN+rVV10", "starting_structure": "a calculated one from the Materials Project"}, "values": {"neel_temperature_K": 19, "mean_field_temperature_K": 27, "curie_weiss_temperature_K": 4.6, "model_keeps_the_order": true, "magnon_bandwidth_meV": 11, "mean_spins_with_what_they_induce_μB": {"Os": 2.0}, "chief_couplings": [{"pair": "Os–Os", "distance_Å": 6.43, "neighbours": 2, "spins": "opposed", "J_meV": -1.46}, {"pair": "Os–Os", "distance_Å": 8.94, "neighbours": 4, "spins": "parallel", "J_meV": 1.03}]}, "ground_state": {"method": "r²SCAN+rVV10", "program": "dft", "energy_above_hull_meV_per_atom": 2, "magnetic_order": "antiferromagnetic"}, "notes_on_the_results": {"notes": ["They are fitted to E = −Σ J e·e over pairs of unit vectors, so a positive J favours parallel spins. There are 3 couplings, out to 9.2 Å, which take in those of longer bonds. Of the couplings, 1 is too small to tell from none, and taken as none. The fit misses the energies by 0.07 meV per spin, where those energies span 7.0 meV per spin. So large a misfit could hide weak couplings that matter, so the results are rough.", "All of one atom's couplings add up to: Os +7.02 meV. In such a sum each counts as positive where it favours this order. In the model, parallel spins lie 2.9 meV per spin above this order, with the structure held.", "In the model this order is stable against every small turn, so no spiral, canting or other order lies lower.", "The order's stiffness depends on distant couplings, which stand in for all longer ones, so the Monte Carlo's figure is rough.", "The magnons are from linear spin-wave theory without anisotropy, and long waves travel at 4.0 km/s in the fastest direction and 2.4 in the slowest. But the long waves depend too much on distant couplings for that to be given as a value."]}, "run_times": {"this_property": ["r²SCAN+rVV10 single point, 10 runs (30 atoms, spin-polarised): from 16 s (24 k-points) to 39 s (30 k-points) on 16 vCPUs (AMD EPYC), summing to 3.8 min.", "UppASD, classical Heisenberg Monte Carlo temperature scan with the model's ground state and spin waves (2 spins and 6 couplings per cell, supercells of some thousands of spins): 20 s on 16 vCPUs (AMD EPYC).", "Together these used 65 vCPU-minutes."]}}